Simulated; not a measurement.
{"formula": "BaMg5Bi4", "space_group": "P-3m1", "property": "point defect", "of": {"defect": "Ba vacancy"}, "method": {"name": "HSE06 supercell at one k-point, with the atoms held where r²SCAN+rVV10 left them after a search in PBEsol, and corrected for its size", "program": "VASP 6.6.1, with our DFT code for the band gap and the permittivities, and pydefect 0.10.1 for the correction"}, "notes": ["Charges from +2 to −2 were calculated, in a supercell of 60 atoms whose images lie 9.5 Å apart. There, at one mean-value k-point, away from Γ, VASP relaxed ten defect structures with PBEsol, and then, with r²SCAN+rVV10, the best at each charge that the defect held. A relaxation stops, often at its first step in the second functional, once it is predicted to gain under 4 meV more in the first or 8 meV in the second, and that gain is counted. One that runs out of steps may have up to 50 meV left. The size correction (after Kumagai and Oba) uses a static permittivity of 23 to 24 by axis.", "At a charge of 0 or above, the vacancy's holes can bond the anions around it in many ways. So further starting structures brought those anions together, or moved one towards the empty site. The most promising new structures, if any, were also relaxed in r²SCAN+rVV10, and count where it finds them clearly lower. A still lower one isn't ruled out.", "A shallow level's depth isn't the hybrid's own, since the model takes its mass and permittivity from the study in r²SCAN.", "The remaining notes are on the crystal's structure and ground state.", "Without spin–orbit coupling, the gap in r²SCAN+rVV10 of a compound of Pb, Bi or Po can be far wider than the real one, as it is in PbTe and Bi₂Te₃.", "With spin–orbit coupling a gap in r²SCAN+rVV10 is usually too narrow, so it needn't be nearer the real one than the gap without."], "caution": "Some of these results are doubtful; see the notes after them.", "values": {"host_band_gap_eV": 0.59, "stable_charges": [0, -1, -2], "transition_levels": [{"charges": "0/-1", "above_valence_band_eV": 0.0, "below_conduction_band_eV": 0.59, "kind": "shallow acceptor"}, {"charges": "-1/-2", "above_valence_band_eV": 0.03, "below_conduction_band_eV": 0.56, "kind": "shallow acceptor"}]}, "structure": {"cell": {"a": 4.756, "c": 15.643}, "sites": [["Ba", "1a", 0, 0, 0], ["Mg", "1b", 0, 0, 0.5], ["Mg", "2d", "1/3", "2/3", 0.2048], ["Mg", "2d", "1/3", "2/3", 0.67], ["Bi", "2d", "1/3", "2/3", 0.3962], ["Bi", "2d", "1/3", "2/3", 0.8581]], "relaxed_in": "r²SCAN+rVV10", "starting_structure": "a calculated one, made by putting other elements into a structure from the Materials Project or the Crystallography Open Database and relaxing it with the learned potential PET-OMat"}, "ground_state": {"method": "r²SCAN+rVV10", "program": "our DFT code", "energy_above_hull_meV_per_atom": 7, "magnetic_order": "none"}, "notes_on_the_results": {"notes": ["VASP then ran HSE06 on two of the defect's structures and on the perfect cell, with the atoms held. Those are the states that were stable in r²SCAN or might become so, and the hybrid hasn't tested any other charge. The valence-band top is the perfect cell's highest level, moved by r²SCAN's step from its k-point to the true top, and the gap of 0.6 eV is HSE06's by our DFT code. Spin–orbit coupling is left out, and may narrow that gap by up to about 1 eV.", "As the Fermi level rises through the gap, the defect's charge goes from 0 to −1, then −2. (0/−1) is shallow: no deeper state of its hole was found, and a hydrogen-like model with a calculated band mass of 0.3 free-electron masses binds it by under 0.01 eV. (−1/−2) is shallow: no deeper state of its hole was found, and a hydrogen-like model with a calculated band mass of 0.3 free-electron masses binds it by roughly 0.029 eV. No positive state was found to be stable in the gap.", "Counting from the valence-band top, the study from r²SCAN+rVV10's energies, in the same gap, has (0/−1) shallow, under 0.01 eV from the valence-band top by a hydrogen-like model; (−1/−2) shallow, about 0.029 eV from the valence-band top by a hydrogen-like model.", "At a charge of −2, its 6 nearest Bi (at first 3.53 Å away) move about 0.1 Å inwards, and its 6 nearest Mg (at first 4.22 Å away) move about 0.05 Å inwards.", "In HSE06 some of the charge is in a band at a charge of −1, so that state is left out.", "These further numbers aren't settled. A state at a charge of −1 isn't counted, since some of the charge is in a band. If it is counted, then by HSE06's own states, at −1 and −2, (−1/−2) lies 0.02 eV inside the valence band. The energy of so spread a hole depends on the cell. At its one k-point, the perfect crystal's highest filled level lies 0.30 eV below the valence-band top, and the hole gains up to 0.07 eV by exchange with itself."], "on_the_method": {"known_error": "This sort of defect wasn't checked systematically, but donors' levels deeper than 0.1 eV were 0.3 eV from measured ones on average, and anion vacancies' 0.5 eV."}}, "run_times": {"this_property": ["Our DFT code, r²SCAN single point, 2 runs (10 atoms): 6 s (36 k-points) and 8 s (144 k-points) on 4 vCPUs (AMD EPYC).", "Our DFT code, r²SCAN single point with band energies (10 atoms, 98 k-points, bands at 76 k-points): 11 s on 16 vCPUs (AMD EPYC).", "Our DFT code, r²SCAN single point with band energies, 3 runs (10 atoms, 98 k-points): from 8 s (bands at 5 k-points) to 12 s (bands at 26 k-points) on 4 vCPUs (AMD EPYC), summing to 31 s.", "Our DFT code, HSE06 single point with band energies (10 atoms, 72 k-points, bands at 1 k-point): 69 s on 16 vCPUs (AMD EPYC).", "Our DFT code, r²SCAN single point with band energies (10 atoms, 72 k-points, bands at 4 k-points): 5 s on 4 vCPUs (AMD EPYC).", "Our DFT code, r²SCAN DFPT Γ-point phonons, permittivity and Born charges with their ground state (10 atoms, 144 k-points, 1,125-point k-mesh for the density and further k-points of its own for the field's response): 2.6 min on 16 vCPUs (AMD EPYC).", "pydefect, finite-size charge corrections, 11 runs: 2 to 3 s each on 4 vCPUs, summing to 24 s.", "Its runs, timed or not, include those on the perfect crystal, and the semilocal search for the defect's structures."]}}